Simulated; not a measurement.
{"formula": "ScZnSn", "space_group": "P6_3/mmc", "property": "Mössbauer parameters", "of": {"nucleus": "119Sn"}, "method": {"name": "r²SCAN", "program": "dft", "known_error": "In our tests its isomer shifts missed 27 measured ones by 0.12 mm/s on average, and its splittings were typically a quarter off, and too large for tin(II)."}, "notes": ["The parameters are for atoms at rest. Velocities are for the γ ray of 23.87 keV. The splitting has the sign of eQVzz, for the excited level's tabulated quadrupole moment Q of −132 mb (Stone, IAEA, INDC(NDS)-0833, 2021).", "The isomer shift is against CaSnO₃ or SnO₂, from the density at the nucleus by a straight line that is fitted to the measured shifts of 27 sites. How well it ranks similar crystals hasn't been tested.", "Spin–orbit coupling is left out, which can move the gradients at and beside Sn. In our tests it moved some heavy elements' by next to nothing, and Bi's in Bi₂Se₃ by over half."], "structure": {"cell": {"a": 4.362, "c": 14.997}, "sites": [["Sc", "2a", 0, 0, 0], ["Sc", "2b", 0, 0, 0.25], ["Zn", "4f", "1/3", "2/3", 0.1631], ["Sn", "4f", "1/3", "2/3", 0.6102]], "relaxed_in": "r²SCAN", "starting_structure": "a calculated one from the Open Quantum Materials Database"}, "values": {"sites": {"Sn": {"isomer_shift_mm_per_s": 1.73, "quadrupole_splitting_mm_per_s": 0.0, "Vzz_1e21_V_per_m2": -0.047, "asymmetry": 0, "Vzz_axis": "along c"}}}, "ground_state": {"method": "r²SCAN", "program": "dft", "energy_above_hull_meV_per_atom": 0, "magnetic_order": "none"}, "notes_on_the_results": {"notes": ["By Löwdin's projections, Sn's valence shell holds 1.53 s and 3.69 p electrons, of which the p orbital along the axis of Vzz holds 1.19 electrons, and the two across it 1.25 each on average. These counts move charge from anions to cations, so they compare only between sites with like neighbours, and to about 0.03 electron. In our tests an imbalance of under 0.2 electron followed the gradient poorly. In a few test crystals an s electron was worth about +3.6 mm/s of shift, and a p electron −0.4."]}, "run_times": {"this_property": ["r²SCAN single point with electric field gradients (12 atoms, 1,125 k-points): 9 s on 16 vCPUs (AMD EPYC).", "r²SCAN single point with electric field gradients (12 atoms, 576 k-points): 25 s on 4 vCPUs (AMD EPYC).", "r²SCAN single point (12 atoms, 576 k-points): 34 s on 4 vCPUs (AMD EPYC).", "Together these used 6.3 vCPU-minutes."]}}